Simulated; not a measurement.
{"formula": "YScPtAu", "space_group": "P4mm", "property": "electric field gradients and quadrupole couplings", "method": {"name": "r²SCAN", "program": "dft", "known_error": "These runs use's own PAW data, which differ from the ground state's."}, "notes": ["The gradients are for atoms at rest. Vzz is the tensor's principal value of largest size. A coupling is the size of eQVzz/h, for the isotope's tabulated quadrupole moment Q (Stone, IAEA, INDC(NDS)-0833, 2021).", "Spin–orbit coupling is left out, which can move the gradients at and beside Pt and Au. In our tests it moved some heavy elements' by next to nothing, and Bi's in Bi₂Se₃ by over half.", "We haven't compared a gradient at Pt with measurement, so the known error doesn't cover it."], "caution": "Some of these results are doubtful; see the notes after them.", "structure": {"cell": {"a": 3.414, "c": 6.956}, "sites": [["Y", "1a", 0, 0, 0], ["Sc", "1a", 0, 0, 0.4798], ["Pt", "1b", 0.5, 0.5, 0.2651], ["Au", "1b", 0.5, 0.5, 0.715]], "relaxed_in": "r²SCAN", "starting_structure": "a calculated one from the Alexandria database"}, "values": {"sites": {"Y": {"Vzz_1e21_V_per_m2": -2.68, "asymmetry": 0.0}, "Sc": {"Vzz_1e21_V_per_m2": 0.94, "asymmetry": 0.0, "isotope": "45Sc", "quadrupole_coupling_size_MHz": 5.02, "highest_NQR_line_MHz": 1.07}, "Pt": {"Vzz_1e21_V_per_m2": -5.43, "asymmetry": 0.0}, "Au": {"Vzz_1e21_V_per_m2": -4.74, "asymmetry": 0.0, "Vzz_axis": "along c (towards a neighbouring Pt)", "isotope": "197Au", "quadrupole_coupling_size_MHz": 62.7, "highest_NQR_line_MHz": 31.3}}}, "ground_state": {"method": "r²SCAN", "program": "dft", "energy_above_hull_meV_per_atom": 60, "magnetic_order": "none"}, "notes_on_the_results": {"notes": ["By Löwdin's projections in the DFT code, Au's d orbitals hold 9.61 electrons, and dxy + dx²−y² − (dxz + dyz)/2 − dz² is +0.01, with z along the axis of Vzz. These counts move charge from anions to cations, so they compare only between sites with like neighbours, and to about 0.03 electron. A positive imbalance makes Vzz more positive, but uneven p orbitals, which aren't counted, often outweigh it.", "The gradient at Pt is what is left of large parts that cancel.", "The gradient at Au is less sure than the known error says. Those of linear gold(I) were 11 to 38% too small, and those of square-planar gold(III) up to 1.9 mm/s off, most of all where the measured one is near zero.", "At Y, Sc and Pt, a coarser mesh of k-points may change the gradient by up to a quarter, or by 0.04 × 10²¹ V/m² where it is small."]}, "run_times": {"this_property": ["r²SCAN single point with electric field gradients (4 atoms, 12,500 k-points): 2.8 min on 4 vCPUs (Intel Xeon).", "r²SCAN single point with electric field gradients on a coarser k-mesh as a check (4 atoms, 4,624 k-points): 83 s on 4 vCPUs (Intel Xeon).", "r²SCAN single point (4 atoms, 2,700 k-points): 31 s on 4 vCPUs (AMD EPYC).", "Together these used 19 vCPU-minutes."]}}